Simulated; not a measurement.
{"formula": "MgAg3Al2", "space_group": "P4/mmm", "property": "electric field gradients and quadrupole couplings", "method": {"name": "r²SCAN", "program": "dft", "known_error": "In our tests on 74 crystals, 83 quadrupole couplings of various elements lay typically 10% from the measured ones, and within 25% four times in five, though small ones can be far off."}, "notes": ["The gradients are for atoms at rest. Vzz is the tensor's principal value of largest size. A coupling is the size of eQVzz/h, for the isotope's tabulated quadrupole moment Q (Stone, IAEA, INDC(NDS)-0833, 2021). A site's number counts its element's sites in the structure's order."], "caution": "Some of these results are doubtful; see the notes after them.", "values": {"sites": {"Mg": {"Vzz_1e21_V_per_m2": 0.36, "asymmetry": 0.0, "isotope": "25Mg", "quadrupole_coupling_size_MHz": 1.73, "highest_NQR_line_MHz": 0.518}, "Ag1": {"Vzz_1e21_V_per_m2": -1.82, "asymmetry": 0.0}, "Ag2": {"Vzz_1e21_V_per_m2": -0.44, "asymmetry": 0.0}, "Al": {"Vzz_1e21_V_per_m2": -0.42, "asymmetry": 0.0, "Vzz_axis": "along c", "isotope": "27Al", "quadrupole_coupling_size_MHz": 1.5, "highest_NQR_line_MHz": 0.449}}}, "structure": {"cell": {"a": 3.229, "c": 9.614}, "sites": [["Mg", "1a", 0, 0, 0], ["Ag", "1d", 0.5, 0.5, 0.5], ["Ag", "2h", 0.5, 0.5, 0.1803], ["Al", "2g", 0, 0, 0.3358]], "relaxed_in": "r²SCAN", "starting_structure": "a calculated one from the Alexandria database"}, "ground_state": {"method": "r²SCAN", "program": "dft", "energy_above_hull_meV_per_atom": 56, "magnetic_order": "none"}, "notes_on_the_results": {"notes": ["At Al, a coarser mesh of k-points changes the gradient by 5%.", "By Löwdin's projections, Al's p orbital along the axis of Vzz holds 0.98 electrons, and the two across it 0.86 each on average. These counts move charge from anions to cations, so they compare only between sites with like neighbours, and to about 0.03 electron. In our tests an imbalance of under 0.2 electron followed the gradient poorly.", "At Mg, Ag1 and Ag2, a coarser mesh of k-points may change the gradient by up to a quarter, or by 0.04 × 10²¹ V/m² where it is small."]}, "run_times": {"this_property": ["r²SCAN single point with electric field gradients (6 atoms, 3,888 k-points): 7 s on 16 vCPUs (AMD EPYC).", "r²SCAN single point with electric field gradients (6 atoms, 1,960 k-points): 13 s on 4 vCPUs (AMD EPYC).", "r²SCAN single point (6 atoms, 864 k-points): 10 s on 4 vCPUs (AMD EPYC).", "Together these used 3.4 vCPU-minutes."]}}